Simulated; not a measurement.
{"formula": "SrSnGeO5", "space_group": "C2/c", "property": "electronic permittivity and Born charges", "method": {"name": "HSE06 perturbation theory, with the ions held, on the structure from r²SCAN", "program": "dft", "known_error": "In our tests of HSE06 on 19 crystals without moments, the electronic permittivity was typically 2% from the measured one, and at worst 35% too low."}, "notes": ["The indices and the reflectance, at normal incidence, hold well below the gap and above the vibrations, and the polarisability is by Clausius and Mossotti's relation. A single permittivity is a mean over directions, and the single index and the reflectance follow from the mean electronic permittivity. The principal indices are listed lowest first, and the birefringence is their spread.", "Tensors have x along a and y in the plane of a and b, and a Born tensor is that of the atom at its site's listed position, with a row for each direction of the field. An element's sites are numbered in the structure's order.", "The structure's stability wasn't tested in HSE06.", "The values leave out spin–orbit coupling.", "The remaining notes are on the crystal's structure and ground state.", "The gap in r²SCAN is typically 20 to 30% too narrow, by our tests."], "caution": "Some of these results are doubtful; see the notes after them.", "values": {"electronic_permittivity": 3.32, "refractive_index": 1.82, "principal_refractive_indices": [1.795, 1.824, 1.846], "birefringence": 0.051, "reflectance_below_the_gap": 0.085, "electronic_polarisability_Å3_per_formula_unit": 11.3, "electronic_permittivity_tensor": [[3.23, 0, 0.02], [0, 3.41, 0], [0.02, 0, 3.32]], "born_charges_e": [{"site": "Sr", "mean": 2.51, "tensor": [[2.5, 0, 0.11], [0, 2.76, 0], [0.06, 0, 2.27]]}, {"site": "Sn", "mean": 4.28, "tensor": [[4.18, 0.36, -0.2], [0.42, 4.28, -0.13], [0.36, 0.09, 4.37]]}, {"site": "Ge", "mean": 3.29, "tensor": [[3.09, 0, 0.43], [0, 3.58, 0], [-0.2, 0, 3.21]]}, {"site": "O1", "mean": -2.03, "tensor": [[-1.59, 0, 0.56], [0, -1.97, 0], [0.44, 0, -2.54]]}, {"site": "O2", "mean": -2.01, "tensor": [[-1.85, 0.29, 0.16], [0.3, -2.32, -0.49], [0.19, -0.48, -1.87]]}, {"site": "O3", "mean": -2.01, "tensor": [[-2.25, -0.52, -0.61], [-0.46, -2.01, -0.27], [-0.53, -0.33, -1.79]]}]}, "structure": {"cell": {"a": 6.917, "b": 9.322, "c": 7.32, "beta": 113.36}, "sites": [["Sr", "4e", 0, 0.3351, 0.25], ["Sn", "4a", 0, 0, 0], ["Ge", "4e", 0, 0.6856, 0.25], ["O", "4e", 0, 0.0766, 0.25], ["O", "8f", 0.1045, 0.2074, 0.6125], ["O", "8f", 0.1844, 0.4318, 0.9203]], "relaxed_in": "r²SCAN", "starting_structure": "a calculated one from the Alexandria database"}, "ground_state": {"method": "r²SCAN", "program": "dft", "energy_above_hull_meV_per_atom": 0, "magnetic_order": "none"}, "notes_on_the_results": {"notes": ["Those differ slightly, which adds to the error of any difference between the runs, and can by itself fail a check.", "The field's k-mesh was a little too coarse. So HSE06's response is corrected by two thirds of the change that r²SCAN shows from that mesh to a converged one, since HSE06's electronic permittivity changed by about that share in our tests. Uncorrected, the mean electronic permittivity is 3.30."]}, "run_times": {"this_property": ["HSE06 single point (16 atoms, 16 k-points): 11 s on 16 vCPUs (AMD EPYC).", "HSE06 DFPT permittivity and Born charges with their ground state (16 atoms, 16 k-points): 9.2 min on 16 vCPUs (AMD EPYC).", "r²SCAN DFPT permittivity and Born charges with their ground state (16 atoms, 16 k-points): 41 s on 16 vCPUs (AMD EPYC).", "r²SCAN DFPT permittivity and Born charges with their ground state (16 atoms, 45 k-points, further k-points of its own for the field's response): 25 s on 16 vCPUs (AMD EPYC).", "Together these used 2.8 vCPU-hours."]}}